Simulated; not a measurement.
{"formula": "Ba4CaS5", "space_group": "R-3m", "property": "electronic permittivity and Born charges", "method": {"name": "HSE06 perturbation theory, with the ions held, on the structure from r²SCAN+rVV10", "program": "dft", "known_error": "In our tests of HSE06 on 19 crystals without moments, the electronic permittivity was typically 2% from the measured one, and at worst 35% too low."}, "notes": ["The indices and the reflectance, at normal incidence, hold well below the gap and above the vibrations, and the polarisability is by Clausius and Mossotti's relation. A single permittivity is a mean over directions, and the single index and the reflectance follow from the mean electronic permittivity. The principal indices are listed lowest first, and the birefringence is their spread.", "Tensors have x along a and y in the plane of a and b, and a Born tensor is that of the atom at its site's listed position, with a row for each direction of the field. An element's sites are numbered in the structure's order.", "The structure's stability wasn't tested in HSE06.", "The remaining notes are on the crystal's structure and ground state.", "The gap in r²SCAN+rVV10 is typically 20 to 30% too narrow, by our tests."], "caution": "Some of these results are doubtful; see the notes after them.", "structure": {"cell": {"a": 4.413, "c": 54.338}, "sites": [["Ba", "6c", 0, 0, 0.2014], ["Ba", "6c", 0, 0, 0.3959], ["Ca", "3a", 0, 0, 0], ["S", "3b", 0, 0, 0.5], ["S", "6c", 0, 0, 0.0973], ["S", "6c", 0, 0, 0.3054]], "relaxed_in": "r²SCAN+rVV10", "starting_structure": "a calculated one from the Alexandria database"}, "values": {"electronic_permittivity": 4.36, "refractive_index": 2.09, "principal_refractive_indices": [2.084, 2.084, 2.095], "birefringence": 0.011, "reflectance_below_the_gap": 0.124, "electronic_polarisability_Å3_per_formula_unit": 38.5, "electronic_permittivity_tensor": [[4.34, 0, 0], [0, 4.34, 0], [0, 0, 4.39]], "born_charges_e": [{"site": "Ba1", "mean": 2.56, "tensor": [[2.52, 0, 0], [0, 2.52, 0], [0, 0, 2.64]]}, {"site": "Ba2", "mean": 2.56, "tensor": [[2.53, 0, 0], [0, 2.53, 0], [0, 0, 2.63]]}, {"site": "Ca", "mean": 2.37, "tensor": [[2.47, 0, 0], [0, 2.47, 0], [0, 0, 2.17]]}, {"site": "S1", "mean": -2.56, "tensor": [[-2.52, 0, 0], [0, -2.52, 0], [0, 0, -2.64]]}, {"site": "S2", "mean": -2.56, "tensor": [[-2.52, 0, 0], [0, -2.52, 0], [0, 0, -2.63]]}, {"site": "S3", "mean": -2.47, "tensor": [[-2.5, 0, 0], [0, -2.5, 0], [0, 0, -2.4]]}]}, "ground_state": {"method": "r²SCAN+rVV10", "program": "dft", "energy_above_hull_meV_per_atom": 33, "magnetic_order": "none"}, "notes_on_the_results": {"notes": ["Those differ slightly, which adds to the error of any difference between the runs, and can by itself fail a check.", "The field's k-mesh was a little too coarse. So HSE06's response is corrected by two thirds of the change that r²SCAN shows from that mesh to a converged one, since HSE06's electronic permittivity changed by about that share in our tests. Uncorrected, the mean electronic permittivity is 4.28."]}, "run_times": {"this_property": ["HSE06 single point (10 atoms, 16 k-points): 13 s on 16 vCPUs (Intel Xeon).", "HSE06 DFPT permittivity and Born charges with their ground state (10 atoms, 16 k-points): 5.2 min on 16 vCPUs (Intel Xeon).", "r²SCAN DFPT permittivity and Born charges with their ground state (10 atoms, 16 k-points): 2.0 min on 4 vCPUs (Intel Xeon).", "r²SCAN DFPT permittivity and Born charges with their ground state (10 atoms, 64 k-points, further k-points of its own for the field's response): 22 s on 16 vCPUs (Intel Xeon).", "Together these used 1.7 vCPU-hours."]}}